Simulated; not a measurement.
{"formula": "Sr3Ca2Ga2", "space_group": "C2/m", "property": "magnetic ground state among collinear orders", "method": {"name": "r²SCAN", "program": "dft", "known_error": "On metals with no moment on V to Ni or in an f shell in our tests, it told rightly whether a magnet has a net moment or is an antiferromagnet in 4 of 7, gave moments to 7 of 18 that have no magnetic order, and made weak magnets' moments several times too large. Its competing phases and elements may have used any of our builds. Put on one zero, their energies agreed within 0.13 meV per atom in nine of ten, but about one magnetic run in fifty ended in another state."}, "notes": ["The moments are spins alone, and a site's is that within a sphere whose radius is about 0.4 of its atom's shortest bond."], "caution": "Some of these results are doubtful; see the notes after them.", "structure": {"cell": {"a": 14.406, "b": 4.136, "c": 9.52, "beta": 113.21}, "sites": [["Sr", "2a", 0, 0, 0], ["Sr", "4i", 0.1221, 0, 0.4382], ["Ca", "4i", 0.3289, 0, 0.1672], ["Ga", "4i", 0.3162, 0, 0.7919]], "relaxed_in": "r²SCAN", "starting_structure": "a calculated one from the Alexandria database"}, "values": {"magnetic_order": "ferromagnetic", "kind_of_order_is_decided_in_this_method": false, "net_moment_μB_per_formula_unit": 0.2, "magnetisation_T": 0.009, "site_moments_μB": {"Ga": 0.08}, "spin_polarisation_at_fermi_level_percent": -28, "list_of_orders": [{"order": "parallel spins", "energy_meV_per_magnetic_atom": 0}, {"order": "no moments", "energy_meV_per_magnetic_atom": 38}]}, "ground_state": {"method": "r²SCAN", "program": "dft", "energy_above_hull_meV_per_atom": 43}, "notes_on_the_results": {"notes": ["A rougher run with slight opposed spins ended close enough in energy to parallel spins that those may not be the lowest, so the kind of order isn't decided.", "By their coarse meshes of k-points, the list's energies can be several meV off.", "The polarisation is averaged over about 0.1 eV, and is negative since it favours the minority spin.", "DFT often gives a metal weak moments that the real one lacks, so this one's may not be real.", "This is the lowest state found from seven collinear starts. The list's distances and energies, per Ga, are from rougher runs with fewer k-points, on the structure relaxed from parallel spins. With the two compared states relaxed and with the full k-points, the best other state lies 39 meV per Ga higher. One rougher run, whose opposed spins are slight within the atomic spheres, ended 9.9 meV per Ga above parallel spins, and isn't counted among the other states. So parallel spins may lead by less or not at all."]}}